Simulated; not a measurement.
{"film": "amorphous In–Ga–Zn oxide (In:Ga:Zn = 5:1:6)", "defect": "one added H", "method": "Plane-wave PAW DFT in VASP 6.6.1, with the potentials In_d, Ga_d_GW, Zn, O and H, at 450 eV, in a periodic amorphous cell of about 72 metal atoms, made self-consistent at the one k-point (¼, ¼, ¼). Each run begins with a rough one in PBEsol, which in a charged cell gives a BRMIX warning, as it starts from neutral atoms. Every run is a single point at a structure that r²SCAN relaxed in our DFT code, in a cell that a learned potential had quenched. A defect's structure is a minimum from a search about one site. It needn't be the lowest there, nor its charge the stable one. The cell has one defect for about 100 O, and a uniform background cancels any charge. Its O are matched to the perfect film's by the least movement, which also names any vacant site, and a distance from the defect is from the nearest of that site and its H. r²SCAN and LAK are meta-GGAs, and HSE06 is a screened hybrid. A quadrupole coupling, as NMR sees it, is C_Q = eQV_zz/h, where V_zz is the largest principal value in size of the electric field gradient at the nucleus, with the atoms at rest and no spin. η is that tensor's asymmetry, from 0 to 1, and near 1 the sign of C_Q means little. Q is 2.85783 for ²H, −25.58 for ¹⁷O, 772 for ¹¹⁵In, 107 for ⁷¹Ga and 122 for ⁶⁷Zn, in mb (Pyykkö, Mol. Phys. 116, 1328, 2018), the last good to 8%. The cores are frozen, so their polarisation is left out. The atoms described are any H, any hydroxyl's O, the nearest metal to any H on metal and, where electrons are trapped, the nearby metal or pair of metals whose spheres gain most s electrons in r²SCAN. Beside an H, those must also match the metals that hold the electrons in our DFT code. If that leaves no O or no metal, the most changed one is added, which is that within 4 Å whose 1s level the defect moves most, up or down. In, Ga and Zn count as bonded to O within 2.65, 2.35 and 2.5 Å, and to H within 2.45, 2.2 and 2.25, and H to O within 1.3.", "film's_making": "The film is modelled by 7 cubic, periodic and stoichiometric cells of 162 atoms, with no surface and no hydrogen of their own. A learned potential cooled each from a melt, at 10 K/ps from 1,900 to 700 K, at no pressure. 1 more of this film's cells was dropped for beginning to crystallise. r²SCAN relaxed the cells to zero pressure, though a cube keeps a shear stress of about 1 GPa, and aged them: it put a vacancy (neutral, and +2) or a proton at each O, or a hydride beside each metal atom, relaxed, undid that and relaxed again, and kept any form that was over 0.04 eV lower with no O–O or metal–metal bond. A wider search can still find lower ones. A sputtered or ALD film isn't made so, and its structure may differ.", "known_errors": "Against PySCF's r²SCAN with all electrons in 11 small molecules, the gradients at In, Ga and Zn were on average 10 to 12% too small with the usual potentials, and 2 to 4% with semicore ones, which free the next s and p shells. With either they were about 4% too small at O, and 3% too large at H. In four cells of amorphous InGaZnO₄, semicore potentials raised In's by 10%, Ga's by 9% and Zn's by 4%. No value here is corrected for that. In five defects' cells with the usual potentials, a cutoff of 600 eV or four k-points moved an element's in r²SCAN by under 1% on average. No larger cell was tried, and no second code has repeated a film.", "lab_check": "Against seven measured couplings of Zn, Ga and O in crystalline oxides and hydroxides, r²SCAN's median miss was 20%, which misses our bar of 15%, LAK's 20% and HSE06's 18%. r²SCAN's were 20 to 26% too small at three Ga, 43% at the one Zn, and up to 17% too large at three O. With semicore potentials, which we tried afterwards, its median miss was 18%. We found none at In or H, or in a film.", "series": "Quadrupole couplings: added H atoms in amorphous In–Ga–Zn oxide (In:Ga:Zn = 5:1:6)", "cell": {"name": "cell 7, site 139, from a later search", "atoms_with_no_defect": "In30 Ga6 Zn36 O90", "side_Å": 12.73, "film's_density_g/cm³": 6.14}, "charge": "+1", "hydrogen_is": "a hydroxyl", "atoms_within_4_Å_of_the_defect_or_described_below,_by_their_numbers_in_this_cell,_xyz_in_Å": "H 162: 0.00 0.00 0.00; O 90: -0.49 -0.34 -0.77; O 128: 1.58 0.80 0.97; O 111: -1.68 -0.87 1.84; In 24: -2.58 -0.60 -0.04; Zn 70: 1.74 2.03 -0.56; In 8: 1.44 -1.30 -2.00; In 25: -0.49 1.13 -2.53; O 77: 1.75 0.83 -2.14; O 146: -0.11 2.67 -1.09; Ga 33: 0.60 1.55 2.36; O 140: -1.14 1.97 2.01; Ga 31: 2.75 -0.59 1.21; Zn 58: -1.53 2.67 0.23; O 85: 2.56 -1.77 -0.25; In 10: -0.24 -2.07 2.68; O 139: -3.03 1.57 -0.40; O 76: -0.28 -0.83 -3.34; O 97: 1.95 -1.71 2.47; O 110: 0.14 -3.46 1.15; Zn 41: -2.50 0.81 2.77; O 72: 0.62 0.41 3.77; O 130: -3.15 -1.19 -1.89", "nuclei": [{"nucleus": "²H of atom 162", "is": "a hydroxyl's H", "neighbours_(and_how_many_O_each_metal_has)": "nearest O at 0.974 and 2.02 Å; its O has In at 2.23 Å (6 O), In at 2.30 Å (6 O), In at 2.48 Å (6 O)", "C_Q_MHz": {"r²SCAN": 0.272, "LAK": 0.272, "HSE06": 0.273}, "η": {"r²SCAN": 0.02, "LAK": 0.02, "HSE06": 0.02}}, {"nucleus": "¹⁷O of atom 90", "is": "a hydroxyl's O", "neighbours_(and_how_many_O_each_metal_has)": "In at 2.23 Å (6 O), In at 2.30 Å (6 O), In at 2.48 Å (6 O); H at 0.974 Å", "from_the_defect_Å": 0.97, "in_the_perfect_film": "Zn at 2.04 Å (4 O), In at 2.11 Å (6 O), In at 2.30 Å (6 O), In at 2.36 Å (6 O)", "moved_from_there_Å": 0.63, "in_the_perfect_film_in_r²SCAN": {"C_Q_MHz": -2.56, "η": 0.92}, "C_Q_MHz": {"r²SCAN": -5.7, "LAK": -5.98, "HSE06": -5.7}, "η": {"r²SCAN": 0.39, "LAK": 0.32, "HSE06": 0.43}}, {"nucleus": "⁶⁷Zn of atom 41", "is": "the most changed metal within 4 Å", "neighbours": "O at 1.95, 2.01, 2.08, 2.09 and 2.33 Å; nearest metal Zn at 2.83 Å", "from_the_defect_Å": 3.82, "in_the_perfect_film": "O at 2.02, 2.03, 2.09, 2.10 and 2.13 Å; nearest metal In at 2.99 Å", "moved_from_there_Å": 0.38, "in_the_perfect_film_in_r²SCAN": {"C_Q_MHz": 23.2, "η": 0.28}, "C_Q_MHz": {"r²SCAN": 30.6, "LAK": 31.3, "HSE06": 30.8}, "η": {"r²SCAN": 0.5, "LAK": 0.5, "HSE06": 0.54}}], "other_atoms_within_4_Å": {"columns": "the atom (and its neighbours), its distance from the defect in Å, C_Q in MHz in the perfect film in r²SCAN, the same here in r²SCAN, LAK and HSE06, and η here in r²SCAN", "rows": ["O 128 (Ga2Zn) 2.02 5.42 4.50 4.17 4.70 0.79", "O 111 (In3Zn) 2.64 -3.29 -3.42 -3.19 -3.63 0.38", "In 24 (6 O) 2.65 252 -321 -319 -342 0.64", "Zn 70 (4 O) 2.73 18.6 -19.7 -19.9 -20.6 0.67", "In 8 (6 O) 2.78 -167 213 213 223 0.94", "In 25 (6 O) 2.81 169 150 149 158 0.15", "O 77 (In3Zn) 2.89 1.98 1.73 1.53 1.91 0.27", "O 146 (InZn3) 2.89 -1.22 -1.56 -1.46 -1.60 0.86", "Ga 33 (4 O) 2.89 13.7 11.2 11.2 11.7 0.90", "O 140 (GaZn2) 3.04 2.45 3.28 3.04 3.42 0.09", "Ga 31 (4 O) 3.06 -16.7 -16.6 -16.6 -17.3 0.73", "Zn 58 (4 O) 3.08 13.2 9.1 9.2 9.1 0.43", "O 85 (In3Ga) 3.12 -1.80 -1.79 -1.63 -1.92 0.85", "In 10 (5 O, was 6 O) 3.39 219 213 213 226 0.66", "O 139 (InGaZn2) 3.44 3.77 -1.69 -1.63 -1.77 0.62", "O 76 (In3Zn) 3.45 -1.57 1.70 1.62 1.74 0.88", "O 97 (In3Ga) 3.58 3.57 3.48 3.26 3.64 0.59", "O 110 (In3) 3.65 5.05 5.00 4.49 5.36 0.37", "O 72 (InGaZn, was In2GaZn) 3.84 3.20 3.91 3.67 4.11 0.43", "O 130 (InZn2, was InGaZn2) 3.86 -1.92 5.29 4.98 5.48 0.44"]}, "run_times": ["r²SCAN ground state, with core levels and field gradients, in VASP, 2 runs (162 to 163 atoms): 623 to 646 s each on 16 vCPUs (AMD EPYC, Intel Xeon).", "LAK ground state, with core levels and field gradients, in VASP (163 atoms): 729 s on 16 vCPUs (AMD EPYC).", "HSE06 ground state, with core levels and field gradients, in VASP (163 atoms): 2,821 s on 16 vCPUs (AMD EPYC)."]}